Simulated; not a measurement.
{"formula": "Rb2SnI5", "space_group": "Cm", "property": "Mössbauer parameters", "of": {"nucleus": "119Sn"}, "method": {"name": "r²SCAN+rVV10", "program": "dft", "known_error": "In our tests its isomer shifts missed 27 measured ones by 0.12 mm/s on average, and its splittings were typically a quarter off, and too large for tin(II)."}, "notes": ["The parameters are for atoms at rest. Velocities are for the γ ray of 23.87 keV. The splitting has the sign of eQVzz, for the excited level's tabulated quadrupole moment Q of −132 mb (Stone, IAEA, INDC(NDS)-0833, 2021).", "The isomer shift is against CaSnO₃ or SnO₂, from the density at the nucleus by a straight line that is fitted to the measured shifts of 27 sites. How well it ranks similar crystals hasn't been tested.", "Spin–orbit coupling is left out, which can move the gradients at and beside Sn and I. In our tests it moved some heavy elements' by next to nothing, and Bi's in Bi₂Se₃ by over half."], "caution": "The crystal's structure or ground state is in some doubt; see the notes after the results.", "structure": {"cell": {"a": 10.38, "b": 12.604, "c": 7.226, "beta": 124.07}, "sites": [["Rb", "4b", 0, 0.2385, 0], ["Sn", "2a", 0.4157, 0, 0.4506], ["I", "2a", 0.1056, 0, 0.342], ["I", "2a", 0.3344, 0, -0.0044], ["I", "2a", 0.7202, 0, 0.8878], ["I", "4b", 0.4234, 0.2419, 0.4461]], "relaxed_in": "r²SCAN+rVV10", "starting_structure": "a calculated one from the Alexandria database"}, "values": {"sites": {"Sn": {"isomer_shift_mm_per_s": 2.99, "quadrupole_splitting_mm_per_s": 0.41, "Vzz_1e21_V_per_m2": -4.82, "asymmetry": 0.38, "Vzz_axis": "towards a neighbouring I"}}}, "ground_state": {"method": "r²SCAN+rVV10", "program": "dft", "energy_above_hull_meV_per_atom": 93, "magnetic_order": "none"}, "notes_on_the_results": {"notes": ["By Löwdin's projections, Sn's valence shell holds 1.70 s and 1.90 p electrons, of which the p orbital along the axis of Vzz holds 0.66 electrons, and the two across it 0.62 each on average. These counts move charge from anions to cations, so they compare only between sites with like neighbours, and to about 0.03 electron. In our tests an imbalance of under 0.2 electron followed the gradient poorly. In a few test crystals an s electron was worth about +3.6 mm/s of shift, and a p electron −0.4.", "The remaining notes are on the crystal's structure and ground state.", "The crystal's relaxation moved far from the starting structure.", "In our runs, under 1% of the halogen-rich crystals that began from a measured structure were metals without moments. So the real crystal may distort, split its valences or take moments, and have a gap, though HSE06 seldom opened one in such a metal's own structure."]}, "run_times": {"this_property": ["r²SCAN+rVV10 single point with electric field gradients, 2 runs (8 atoms): 61 s (480 k-points) and 4.7 min (1,056 k-points) on 16 vCPUs (Intel Xeon).", "r²SCAN+rVV10 single point (8 atoms, 224 k-points): 56 s on 16 vCPUs (Intel Xeon).", "Together these used 1.8 vCPU-hours."]}}